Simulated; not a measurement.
{"formula": "NaSrYH6", "space_group": "P3", "property": "band gap under pressure", "method": {"name": "r²SCAN, from cells of slightly less and more volume with the shape and atoms relaxed, at 0 K", "program": "dft", "known_error": "In our tests of r²SCAN on nine mostly stiff crystals without moments, the gap's dE/d ln V was on average 1.0 eV from the measured one and its dE/dP 7 meV per GPa, though a soft crystal's error per GPa can be many times that."}, "notes": ["The remaining notes are on the crystal's structure and ground state.", "The gap in r²SCAN is typically 20 to 30% too narrow, by our tests."], "caution": "Some of these results are doubtful; see the notes after them.", "structure": {"cell": {"a": 6.008, "c": 3.6}, "sites": [["Na", "1a", 0, 0, 0], ["Sr", "1b", "1/3", "2/3", 0.1901], ["Y", "1c", "2/3", "1/3", 0.6775], ["H", "3d", 0.0528, 0.6781, 0.6863], ["H", "3d", 0.4196, 0.1148, 0.176]], "relaxed_in": "r²SCAN", "starting_structure": "a calculated one, made by putting other elements into a structure from the Materials Project or the Crystallography Open Database and relaxing it with the learned potential PET-OMat"}, "values": {"gap_slope_with_pressure_meV_per_GPa": 16.2, "gap_slope_with_log_volume_eV": -0.67, "least_direct_gap_slope_with_log_volume_eV": -1.41, "hydrostatic_bulk_modulus_GPa": 41.1}, "ground_state": {"method": "r²SCAN", "program": "dft", "energy_above_hull_meV_per_atom": 0, "band_gap_eV": 3.51, "magnetic_order": "none"}, "notes_on_the_results": {"notes": ["With 2% less and more volume (steps of 0.02 in ln V), and the shape and atoms relaxed, the pressure changes by +0.84 and −0.81 GPa, which is a bulk modulus of 41.1 GPa. Each 1% of volume changes a by 0.35% and c by 0.30%.", "The r²SCAN gap changes by +13 meV when squeezed and by −13 meV when stretched, so dE/d ln V is −0.67 eV and dE/dP is 16.2 meV per GPa.", "The least direct gap changes by +29 meV when squeezed and by −27 meV when stretched, so its dE/d ln V is −1.41 eV and its dE/dP is 34.3 meV per GPa.", "A slope of under 1 eV in the volume is within the method's error, so even its sign is unsure."]}, "run_times": {"this_property": ["r²SCAN relaxation in a fixed cell, 5 runs (9 atoms, 360 k-points): from 7 s (1 step) to 16 s (5 steps) on 16 vCPUs (Intel Xeon), summing to 55 s.", "r²SCAN single point with band energies, 3 runs (9 atoms, 112 k-points): from 13 s (bands at 53 k-points) to 14 s (bands at 62 k-points) on 4 vCPUs (Intel Xeon), summing to 40 s.", "Together these used 17 vCPU-minutes."]}}